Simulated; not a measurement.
{"material": "amorphous Be₀.₇Y₀.₃O₁.₁₅ on monolayer MoS₂", "family": "amorphous insulators on monolayer channels", "design": {"channel": "MoS2", "host": "Be", "guest": "Y", "share": 0.3, "nitrogen": 0}, "what": "one periodic stack of amorphous Be₀.₇Y₀.₃O₁.₁₅ and monolayer MoS₂, with two interfaces", "formula": "Be46Mo12Y20H8O80S24", "method": "A stack is periodic, with one perfect trigonal prismatic sheet of 12 formula units between the two faces of a film of the insulator. The film was melted and quenched alone by the learned potential PET-MAD, with every mass set to 25 u, and four hydrogens on each face, which extra anions balance (two H₂O in an oxide). Restraints kept it within 21 Å, the anions apart, and each hydrogen on an anion near its face. That potential, with D3's dispersion, laid the sheet on the film and set the stack's height. Then r²SCAN+rVV10 relaxed its atoms for up to about eight steps at Γ, and r²SCAN at one other k-point lined up the sheet and the film's middle by the potentials at their atoms. The insulator's edges are medians over 6 cells of the glass alone, which PET-MAD quenched and r²SCAN relaxed. They are from PBE0 with 1/ε∞ of exact exchange, in one snapshot of PET-MAD's zero-point and 300 K vibrations. The sheet is cut from the 2H crystal, as r²SCAN+rVV10 relaxes that. Its edges are the free sheet's in HSE06, each moved as spin–orbit coupling moves r²SCAN's. The code is our DFT code, but for the crystal, the spin–orbit shifts and the glass's ε∞, which are VASP's.", "check_against_measurements": {"summary": "This method failed its check, against 20 barriers for holes by photoemission on MoS₂ and WS₂ of one or more layers. A change of insulator was 1.31 eV off (root mean square), where 0.5 was allowed and predicting no change gives 1.28. The values were 1.0 eV off, and the worst, one each of TiO₂ and ZnO, 2.5 eV. Three changes of channel on silica were 0.95 eV off, against 0.57. Six conduction edges by internal photoemission were from 0.4 eV too low to 1.4 eV too high. These figures are from before hydrogen was tethered to the anions in the melt. The channel's gap, which the barrier for electrons subtracts, is unchecked, as are the density, the permittivity and the bonds.", "properties": {}}, "caveats": ["The barriers rest on the dipoles of the film's faces, which the potential and the assumed amount of hydrogen set, and the standard errors leave that out. The potential feels no long-range field, and nothing keeps a film unpolarised. So a stack's barriers are for the film's middle, between faces whose own can differ by 2 eV. An insulator that is grown on a sheet may meet it quite differently, and its screening of the sheet's gap isn't included.", "A stack has a gap if r²SCAN gives it over 0.3 eV at its one k-point. The others are averaged in, and the mean is unsound if they are the majority.", "By our own rule, a cell is partly crystallised if its cations' strongest Bragg peak is over half a perfect crystal's. Glassy ones have 0.15 to 0.4 of it, and some lie between.", "The hybrid's gaps of these glasses can miss those of real films by about 2 eV either way. Silica's is 9.9 eV against a measured 8.9 (Afanas'ev and Stesmans, 2000).", "The quick quench leaves defects in some films, such as molecules of water, or silicon with under four anions."], "this_stack": {"electron_barrier_ev": 3.552, "hole_barrier_ev": 1.308, "r2scan_gap_at_one_k_point_ev": 1.824}, "mean_of_all_stacks": {"electron_barrier_ev": 3.649, "hole_barrier_ev": 1.206, "percent_with_a_gap": 100.0}, "partly_crystallised": false, "strongest_bragg_peak_of_the_cations": 0.137, "closest_pair_across_without_hydrogen": {"atoms": "S–O", "angstrom": 3.02}, "hydrogens_on_no_anion": 0, "oxygens_with_two_or_more_hydrogens": 0, "quench_ps": 14.7, "structure_from_learned_potential": {"lattice_angstrom": [[11.0, 0.0, 0.0], [-5.5, 9.526, 0.0], [0.0, 0.0, 23.694]], "sites_fractional": [["Mo", 0.1782, 0.6539, 0.0691], ["S", 0.8463, 0.3219, 0.0036], ["S", 0.8424, 0.3207, 0.1352], ["Mo", 0.343, 0.9858, 0.0678], ["S", 0.0112, 0.6539, 0.0041], ["S", 0.0116, 0.654, 0.1347], ["Mo", 0.1795, 0.1536, 0.0706], ["S", 0.8437, 0.82, 0.0039], ["S", 0.8435, 0.8191, 0.1356], ["Mo", 0.3451, 0.4873, 0.0697], ["S", 0.0122, 0.1522, 0.0075], ["S", 0.0107, 0.1529, 0.136], ["Mo", 0.5107, 0.8196, 0.068], ["S", 0.1775, 0.4855, 0.0045], ["S", 0.1789, 0.4886, 0.1355], ["Mo", 0.5109, 0.3215, 0.0687], ["S", 0.1757, 0.9872, 0.0034], ["S", 0.1774, 0.986, 0.1348], ["Mo", 0.6775, 0.6538, 0.0695], ["S", 0.3431, 0.3204, 0.004], ["S", 0.3464, 0.3218, 0.1355], ["Mo", 0.843, 0.9849, 0.0701], ["S", 0.5111, 0.6524, 0.0032], ["S", 0.5111, 0.655, 0.1349], ["Mo", 0.6777, 0.1546, 0.0681], ["S", 0.3437, 0.8189, 0.0023], ["S", 0.3455, 0.8204, 0.1335], ["Mo", 0.8443, 0.4876, 0.0693], ["S", 0.511, 0.1549, 0.0024], ["S", 0.5094, 0.1536, 0.1328], ["Mo", 0.0101, 0.82, 0.0695], ["S", 0.6785, 0.4882, 0.0035], ["S", 0.6774, 0.4872, 0.1349], ["Mo", 0.0108, 0.3207, 0.0706], ["S", 0.6793, 0.9875, 0.0031], ["S", 0.6756, 0.9879, 0.1337], ["O", 0.4596, 0.8348, 0.5573], ["Y", 0.4006, 0.188, 0.7123], ["O", 0.3476, 0.7878, 0.6624], ["O", 0.7397, 0.0508, 0.8261], ["Y", 0.4782, 0.9419, 0.3028], ["O", 0.4355, 0.8377, 0.7675], ["O", 0.5814, 0.3237, 0.7691], ["Be", 0.7533, 0.4865, 0.459], ["Y", 0.6231, 0.8213, 0.8051], ["O", 0.4084, 0.728, 0.45], ["Be", 0.1859, 0.6278, 0.3367], ["Be", 0.7541, 0.2958, 0.6107], ["Be", 0.855, 0.5667, 0.3801], ["Be", 0.0651, 0.3501, 0.8531], ["Be", 0.6587, 0.3683, 0.8266], ["Be", 0.3067, 0.0688, 0.3754], ["O", 0.7832, 0.7704, 0.8287], ["Be", 0.6434, 0.4634, 0.7331], ["Be", 0.475, 0.5119, 0.6609], ["O", 0.9703, 0.5338, 0.7889], ["Be", 0.9431, 0.1191, 0.4608], ["Y", 0.9911, 0.8278, 0.4795], ["O", 0.7537, 0.1842, 0.6661], ["O", 0.8259, 0.539, 0.3128], ["O", 0.79, 0.6293, 0.4951], ["Y", 0.0752, 0.1113, 0.3473], ["O", 0.2084, 0.7598, 0.8288], ["O", 0.3078, 0.217, 0.3784], ["O", 0.057, 0.5271, 0.2919], ["O", 0.5375, 0.0699, 0.4819], ["O", 0.2363, 0.4711, 0.4767], ["Y", 0.0603, 0.8025, 0.6314], ["O", 0.2113, 0.2637, 0.5502], ["O", 0.0821, 0.1854, 0.4305], ["O", 0.4612, 0.1046, 0.3551], ["O", 0.9939, 0.7187, 0.3939], ["Be", 0.6589, 0.1282, 0.8442], ["Be", 0.9725, 0.5949, 0.2838], ["Y", 0.296, 0.3094, 0.4645], ["O", 0.0862, 0.5057, 0.8738], ["Be", 0.8188, 0.5493, 0.6605], ["Be", 0.3439, 0.2781, 0.5824], ["O", 0.7067, 0.6723, 0.2989], ["O", 0.2372, 0.7928, 0.3328], ["O", 0.3133, 0.0006, 0.7877], ["O", 0.6169, 0.1571, 0.5828], ["Be", 0.8543, 0.6926, 0.2889], ["O", 0.451, 0.6184, 0.8249], ["Be", 0.8691, 0.1873, 0.621], ["Be", 0.1698, 0.8605, 0.2845], ["Be", 0.046, 0.626, 0.8437], ["Y", 0.03, 0.4382, 0.5081], ["O", 0.0907, 0.6801, 0.4932], ["O", 0.6595, 0.9483, 0.4204], ["O", 0.4404, 0.4881, 0.3792], ["O", 0.9375, 0.6668, 0.8722], ["O", 0.4975, 0.0334, 0.8526], ["Be", 0.5766, 0.557, 0.4195], ["O", 0.2023, 0.3633, 0.8275], ["Be", 0.4248, 0.8973, 0.7088], ["O", 0.5357, 0.3629, 0.3109], ["Be", 0.2696, 0.5909, 0.4358], ["Be", 0.6008, 0.1116, 0.6453], ["O", 0.0501, 0.9205, 0.5602], ["Be", 0.0403, 0.6202, 0.4295], ["O", 0.0061, 0.7476, 0.2671], ["O", 0.6883, 0.5116, 0.3979], ["O", 0.2878, 0.9199, 0.5815], ["Be", 0.9536, 0.6155, 0.7368], ["Be", 0.3764, 0.6668, 0.6755], ["Be", 0.3724, 0.8518, 0.6028], ["O", 0.2715, 0.5413, 0.3162], ["O", 0.5175, 0.5116, 0.487], ["O", 0.6508, 0.7499, 0.5455], ["O", 0.9045, 0.3311, 0.5865], ["O", 0.8248, 0.0354, 0.5948], ["O", 0.7118, 0.3998, 0.6355], ["O", 0.7392, 0.293, 0.842], ["O", 0.8812, 0.4726, 0.4294], ["O", 0.4836, 0.0467, 0.688], ["O", 0.5051, 0.4569, 0.7146], ["Be", 0.7507, 0.0192, 0.3644], ["O", 0.1501, 0.5868, 0.4025], ["Be", 0.6702, 0.6775, 0.492], ["Y", 0.6984, 0.2118, 0.4205], ["O", 0.4459, 0.4352, 0.6034], ["Be", 0.4089, 0.5874, 0.3433], ["O", 0.7299, 0.1317, 0.341], ["Be", 0.8817, 0.3791, 0.8107], ["O", 0.414, 0.2022, 0.5408], ["O", 0.874, 0.9571, 0.4733], ["O", 0.6355, 0.875, 0.261], ["Y", 0.8499, 0.1269, 0.7317], ["O", 0.0476, 0.2716, 0.2953], ["Be", 0.5465, 0.7826, 0.4122], ["O", 0.8494, 0.9577, 0.3598], ["Be", 0.4247, 0.3522, 0.3522], ["O", 0.8182, 0.6638, 0.6179], ["Y", 0.6791, 0.9822, 0.52], ["O", 0.6535, 0.4942, 0.8505], ["O", 0.9936, 0.0878, 0.7962], ["O", 0.2254, 0.9486, 0.4281], ["O", 0.9732, 0.2185, 0.8926], ["O", 0.8607, 0.1966, 0.4757], ["Be", 0.1471, 0.8448, 0.3737], ["O", 0.2639, 0.5432, 0.7094], ["Y", 0.6494, 0.4807, 0.5629], ["O", 0.1937, 0.5488, 0.5783], ["Y", 0.0819, 0.4604, 0.6519], ["Y", 0.9292, 0.8747, 0.7595], ["Y", 0.4315, 0.4121, 0.8124], ["Be", 0.6688, 0.511, 0.3259], ["O", 0.9819, 0.5842, 0.671], ["Be", 0.5559, 0.1925, 0.525], ["Be", 0.643, 0.7697, 0.3031], ["O", 0.1645, 0.9719, 0.3301], ["O", 0.9727, 0.9253, 0.669], ["Y", 0.2582, 0.5928, 0.796], ["O", 0.3052, 0.9248, 0.2443], ["O", 0.068, 0.7893, 0.7422], ["Be", 0.1478, 0.2189, 0.7943], ["Be", 0.4018, 0.0963, 0.8389], ["O", 0.5185, 0.7483, 0.3449], ["Be", 0.3282, 0.0755, 0.5824], ["Be", 0.7815, 0.6396, 0.8518], ["O", 0.2846, 0.1448, 0.6307], ["Y", 0.4065, 0.6064, 0.5459], ["Be", 0.7765, 0.8877, 0.4202], ["Be", 0.904, 0.137, 0.837], ["O", 0.6577, 0.7265, 0.4297], ["Be", 0.5247, 0.2184, 0.307], ["O", 0.5635, 0.1556, 0.2564], ["Be", 0.1855, 0.8498, 0.7845], ["Be", 0.1246, 0.4366, 0.2956], ["O", 0.0057, 0.2294, 0.6636], ["Y", 0.0613, 0.1, 0.6044], ["Y", 0.3295, 0.8683, 0.4862], ["O", 0.7421, 0.893, 0.7258], ["O", 0.2671, 0.2196, 0.7646], ["O", 0.952, 0.2922, 0.7989], ["O", 0.6699, 0.3464, 0.4966], ["O", 0.504, 0.6644, 0.651], ["Be", 0.3874, 0.9086, 0.8134], ["O", 0.4019, 0.22, 0.8685], ["Y", 0.7402, 0.8122, 0.6326], ["O", 0.7937, 0.5863, 0.7268], ["H", 0.9475, 0.2395, 0.2953], ["H", 0.6519, 0.2124, 0.2383], ["H", 0.6962, 0.9123, 0.2289], ["H", 0.3303, 0.0023, 0.2194], ["H", 0.1167, 0.5219, 0.9127], ["H", 0.4414, 0.2379, 0.9059], ["H", 0.9712, 0.7241, 0.9055], ["H", 0.0145, 0.1865, 0.9203]]}, "structure_after_r2scan": {"lattice_angstrom": [[11.0, 0.0, 0.0], [-5.5, 9.526, 0.0], [0.0, 0.0, 23.694]], "sites_fractional": [["Mo", 0.2586, 0.6905, 0.0674], ["S", 0.9255, 0.3582, 0.0017], ["S", 0.9242, 0.356, 0.1335], ["Mo", 0.4256, 0.0233, 0.0664], ["S", 0.0916, 0.6898, 0.0016], ["S", 0.0924, 0.6907, 0.1336], ["Mo", 0.2596, 0.191, 0.0671], ["S", 0.9246, 0.8561, 0.0012], ["S", 0.9248, 0.8566, 0.1334], ["Mo", 0.4251, 0.5238, 0.0672], ["S", 0.0935, 0.1905, 0.0025], ["S", 0.092, 0.1898, 0.1333], ["Mo", 0.5916, 0.8564, 0.0667], ["S", 0.258, 0.5234, 0.0014], ["S", 0.2585, 0.5239, 0.1335], ["Mo", 0.5922, 0.3573, 0.0669], ["S", 0.258, 0.023, 0.0009], ["S", 0.2591, 0.0247, 0.1319], ["Mo", 0.7581, 0.6899, 0.0674], ["S", 0.4257, 0.3578, 0.0013], ["S", 0.4258, 0.3574, 0.1332], ["Mo", 0.925, 0.0229, 0.0672], ["S", 0.5917, 0.6895, 0.0009], ["S", 0.5914, 0.6904, 0.1332], ["Mo", 0.7584, 0.1903, 0.0666], ["S", 0.4247, 0.8559, 0.0006], ["S", 0.4262, 0.8574, 0.1328], ["Mo", 0.9252, 0.5239, 0.0678], ["S", 0.5919, 0.1906, 0.0004], ["S", 0.5921, 0.1905, 0.1319], ["Mo", 0.0913, 0.8564, 0.0673], ["S", 0.7591, 0.5238, 0.0014], ["S", 0.7578, 0.5233, 0.1337], ["Mo", 0.0915, 0.357, 0.0676], ["S", 0.7584, 0.023, 0.0009], ["S", 0.7581, 0.0235, 0.1327], ["O", 0.4368, 0.8221, 0.5563], ["Y", 0.3938, 0.199, 0.7093], ["O", 0.3288, 0.7826, 0.6621], ["O", 0.7248, 0.046, 0.8269], ["Y", 0.4382, 0.9071, 0.3051], ["O", 0.4212, 0.8392, 0.7679], ["O", 0.5737, 0.3266, 0.7693], ["Be", 0.731, 0.4773, 0.4589], ["Y", 0.6069, 0.8156, 0.8077], ["O", 0.3859, 0.7272, 0.4448], ["Be", 0.1567, 0.6055, 0.337], ["Be", 0.7307, 0.2923, 0.6154], ["Be", 0.8329, 0.5541, 0.3799], ["Be", 0.0468, 0.3377, 0.8524], ["Be", 0.6477, 0.3678, 0.8273], ["Be", 0.2869, 0.0522, 0.3761], ["O", 0.7667, 0.7662, 0.8321], ["Be", 0.6329, 0.4666, 0.7333], ["Be", 0.4563, 0.5068, 0.6616], ["O", 0.9469, 0.5235, 0.7869], ["Be", 0.9242, 0.1091, 0.4609], ["Y", 0.9701, 0.8179, 0.4789], ["O", 0.7304, 0.175, 0.6679], ["O", 0.8036, 0.5244, 0.3128], ["O", 0.7687, 0.6218, 0.4944], ["Y", 0.0582, 0.0993, 0.3473], ["O", 0.1713, 0.7393, 0.8321], ["O", 0.2916, 0.2002, 0.3802], ["O", 0.0312, 0.508, 0.291], ["O", 0.5245, 0.0621, 0.4841], ["O", 0.2214, 0.469, 0.4778], ["Y", 0.0442, 0.8011, 0.6312], ["O", 0.1923, 0.2625, 0.5509], ["O", 0.0639, 0.1711, 0.4315], ["O", 0.4401, 0.0797, 0.3564], ["O", 0.9705, 0.7054, 0.3937], ["Be", 0.6535, 0.1322, 0.8458], ["Be", 0.9479, 0.5767, 0.2824], ["Y", 0.2773, 0.3018, 0.4648], ["O", 0.0558, 0.4859, 0.8735], ["Be", 0.8024, 0.5504, 0.6611], ["Be", 0.323, 0.27, 0.5823], ["O", 0.6838, 0.6581, 0.2967], ["O", 0.208, 0.7711, 0.3325], ["O", 0.2968, 0.9939, 0.7928], ["O", 0.5895, 0.1594, 0.5868], ["Be", 0.8303, 0.6758, 0.2872], ["O", 0.4335, 0.6152, 0.8273], ["Be", 0.8456, 0.1812, 0.6212], ["Be", 0.143, 0.8408, 0.2829], ["Be", 0.0176, 0.613, 0.8433], ["Y", 0.014, 0.432, 0.5111], ["O", 0.0703, 0.6689, 0.4934], ["O", 0.6376, 0.9439, 0.4111], ["O", 0.4197, 0.4707, 0.3781], ["O", 0.9122, 0.6538, 0.8752], ["O", 0.4926, 0.0455, 0.8527], ["Be", 0.5554, 0.5478, 0.4185], ["O", 0.1857, 0.3557, 0.8273], ["Be", 0.4026, 0.8912, 0.7083], ["O", 0.518, 0.3397, 0.312], ["Be", 0.2483, 0.585, 0.4356], ["Be", 0.5769, 0.1052, 0.6471], ["O", 0.029, 0.915, 0.559], ["Be", 0.0173, 0.607, 0.4302], ["O", 0.9812, 0.7288, 0.2639], ["O", 0.6669, 0.5025, 0.3976], ["O", 0.2679, 0.9124, 0.5808], ["Be", 0.9403, 0.6153, 0.7365], ["Be", 0.3546, 0.66, 0.6761], ["Be", 0.3507, 0.8417, 0.6017], ["O", 0.2452, 0.5224, 0.3162], ["O", 0.4985, 0.5046, 0.4872], ["O", 0.6302, 0.7411, 0.5454], ["O", 0.8798, 0.3271, 0.5891], ["O", 0.7999, 0.0276, 0.595], ["O", 0.6895, 0.3975, 0.6415], ["O", 0.7303, 0.2947, 0.8442], ["O", 0.8577, 0.4611, 0.43], ["O", 0.4596, 0.0422, 0.6901], ["O", 0.4923, 0.4588, 0.716], ["Be", 0.7436, 0.0199, 0.3591], ["O", 0.1225, 0.5681, 0.4029], ["Be", 0.6471, 0.6684, 0.4912], ["Y", 0.6932, 0.2078, 0.4229], ["O", 0.4284, 0.4255, 0.605], ["Be", 0.3841, 0.5668, 0.3418], ["O", 0.7702, 0.1635, 0.3449], ["Be", 0.8683, 0.372, 0.8101], ["O", 0.3885, 0.1928, 0.5378], ["O", 0.8459, 0.9453, 0.4716], ["O", 0.6283, 0.8841, 0.2676], ["Y", 0.833, 0.1151, 0.7308], ["O", 0.0202, 0.2525, 0.2993], ["Be", 0.5234, 0.7749, 0.4081], ["O", 0.8333, 0.9454, 0.358], ["Be", 0.4079, 0.3334, 0.3532], ["O", 0.7998, 0.6588, 0.6167], ["Y", 0.6597, 0.9665, 0.5184], ["O", 0.6337, 0.4872, 0.8539], ["O", 0.9793, 0.0786, 0.7947], ["O", 0.2008, 0.9336, 0.4274], ["O", 0.9605, 0.2026, 0.8927], ["O", 0.8458, 0.1878, 0.4792], ["Be", 0.1225, 0.8293, 0.373], ["O", 0.243, 0.5416, 0.7124], ["Y", 0.632, 0.4746, 0.5633], ["O", 0.173, 0.5373, 0.5819], ["Y", 0.0591, 0.4528, 0.6555], ["Y", 0.9076, 0.8595, 0.7591], ["Y", 0.4155, 0.41, 0.8134], ["Be", 0.6466, 0.4933, 0.3259], ["O", 0.9639, 0.5834, 0.6705], ["Be", 0.5359, 0.1856, 0.5255], ["Be", 0.6252, 0.7596, 0.303], ["O", 0.1444, 0.9562, 0.3282], ["O", 0.9522, 0.9204, 0.6689], ["Y", 0.2396, 0.5908, 0.7998], ["O", 0.2789, 0.8968, 0.2424], ["O", 0.0571, 0.7872, 0.7429], ["Be", 0.1338, 0.2117, 0.7933], ["Be", 0.3823, 0.0943, 0.8432], ["O", 0.4921, 0.7277, 0.3418], ["Be", 0.3086, 0.0686, 0.5812], ["Be", 0.7609, 0.6334, 0.8555], ["O", 0.2642, 0.1371, 0.6297], ["Y", 0.3855, 0.5938, 0.5483], ["Be", 0.7539, 0.8788, 0.4167], ["Be", 0.8896, 0.1258, 0.8358], ["O", 0.6327, 0.7186, 0.4286], ["Be", 0.5078, 0.1942, 0.3088], ["O", 0.5497, 0.1261, 0.2599], ["Be", 0.1699, 0.8409, 0.7887], ["Be", 0.0967, 0.415, 0.2962], ["O", 0.9841, 0.222, 0.6626], ["Y", 0.04, 0.0946, 0.6033], ["Y", 0.3126, 0.8646, 0.4861], ["O", 0.721, 0.8812, 0.727], ["O", 0.2565, 0.2173, 0.7638], ["O", 0.9357, 0.2821, 0.7978], ["O", 0.6498, 0.3392, 0.4974], ["O", 0.4806, 0.6561, 0.6502], ["Be", 0.4029, 0.9396, 0.8068], ["O", 0.3788, 0.2173, 0.871], ["Y", 0.7203, 0.805, 0.633], ["O", 0.7817, 0.5967, 0.7276], ["H", 0.9216, 0.2248, 0.3156], ["H", 0.6497, 0.1731, 0.2541], ["H", 0.7007, 0.9418, 0.2412], ["H", 0.3094, 0.9777, 0.2186], ["H", 0.0588, 0.4914, 0.9142], ["H", 0.4317, 0.2489, 0.9056], ["H", 0.9645, 0.7393, 0.8965], ["H", 0.0172, 0.1732, 0.913]]}, "definitions": "The barrier for holes is the channel's valence edge less the insulator's, and that for electrons is the insulator's conduction edge less the channel's. By our own rule, the glass's valence edge passes over one filled level for every 20 anions, which in oxides usually puts it 0.2 to 0.7 eV under the highest, and with nitrogen can put it further. Its conduction edge passes over up to as many empty levels that are spread over fewer than ten atoms.", "run_times": ["r²SCAN and HSE06 on the channel in our DFT code, 2 runs (3 to 12 atoms): 8 to 30 s each on 16 vCPUs (AMD EPYC, Intel Xeon).", "melt, quench and vibrations of the glass with PET-MAD, 6 runs (129 atoms): 2,192 to 3,341 s each on 4 vCPUs (AMD EPYC).", "r²SCAN relaxation of the glass in our DFT code, 6 runs (129 atoms): 73 to 225 s each on 16 vCPUs (AMD EPYC, Intel Xeon).", "levels of the glass in our DFT code, once with HSE06 and twice with dielectric-dependent PBE0, 6 runs (129 atoms): 179 to 435 s each on 16 vCPUs (AMD EPYC, Intel Xeon).", "melt and quench of the film with PET-MAD, 16 runs (154 atoms): 1,978 to 3,199 s each on 4 vCPUs (AMD EPYC).", "relaxation of the sheet on the film with PET-MAD and D3, 16 runs (190 atoms): 588 to 1,323 s each on 4 vCPUs (AMD EPYC).", "r²SCAN+rVV10 relaxation of the stack in our DFT code, 16 runs (190 atoms): 67 to 285 s each on 16 vCPUs (AMD EPYC)."]}